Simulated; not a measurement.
{"formula": "SrHf4(PO4)6", "space_group": "R-3", "property": "relaxed structure and formation energy", "method": {"name": "r²SCAN", "program": "dft", "known_error": "On oxides and halides in our tests, it missed measured formation enthalpies by 0.07 eV per atom and volumes by 1% on average. Its competing phases and elements may have used any of our builds. Put on one zero, their energies agreed within 0.13 meV per atom in nine of ten, but about one magnetic run in fifty ended in another state."}, "notes": ["A learned potential took the relaxation's first steps, and DFT finished it. No distortion of lower symmetry was looked for, except any that an order of spins or orbitals brings, so the crystal may be unstable against one.", "The values with spin–orbit coupling rest on a further run, with no atom moved. All the others leave it out.", "The hull is built from a list of measured and predicted phases of these elements, in the same method. Most of those were relaxed by a learned potential and then loosely by DFT, which in a few left the potential's cell as it was.", "In our tests the cohesive energies of 22 transition metals missed by 0.4 eV per atom on average, and a compound carries its elements' errors in proportion.", "A label such as Hf1 counts that element's sites, in the structure's order.", "The formation energy is relative to fcc Sr (ferromagnetic in r²SCAN, unlike the real metal; the moments lower that metal by about 8 meV per Sr atom), hcp Hf, black P (measured enthalpies usually start from red P or else from white P, which lies higher) and O₂ molecules.", "Our list of phases has no other structure of this formula, so none was compared.", "The gap in r²SCAN is typically 20 to 30% too narrow, by our tests."], "values": {"formation_energy_eV_per_atom": -3.06, "energy_above_hull_meV_per_atom": 0, "cohesive_energy_eV_per_atom": 6.37, "band_gap_eV": 5.84, "gap_is_direct": false, "least_direct_gap_eV": 5.89, "density_g_per_cm3": 4.48, "volume_Å3_per_atom": 14.53, "magnetic_order": "none", "formation_energy_with_spin_orbit_eV_per_atom": -3.059, "band_gap_with_spin_orbit_eV": 5.82, "least_direct_gap_with_spin_orbit_eV": 5.86, "dimensions_of_bonding": 3, "is_polar": false, "nearest_neighbours_Å": {"P–O": 1.52, "Hf–O": 2.01, "Sr–O": 2.6}, "neighbours": {"Sr": "12 O (6 at 2.60 and 6 at 3.46 Å)", "Hf1 and Hf2": "6 O at 2.01 to 2.12 Å [HfO₆ octahedron, angles 80 to 95°]", "P": "4 O (1 at 1.52, 2 at 1.53 and 1 at 1.54 Å)", "O1": "1 P at 1.54 Å, 1 Hf at 2.12 Å (P–O–Hf 141°) and 1 Sr at 2.60 Å", "O2 and O3": "1 P at 1.52 to 1.53 Å and 1 Hf at 2.01 to 2.04 Å (P–O–Hf 152 to 155°)", "O4": "1 P at 1.53 Å, 1 Hf at 2.09 Å (P–O–Hf 145°) and 1 Sr at 3.46 Å"}, "shortest_distances_of_other_pairs_Å": {"Sr–Hf": 3.49, "Sr–P": 3.61}, "lowest_mixture_of_other_formulas": [{"formula": "Hf2O(PO4)2", "space_group": "C2/m", "share_of_atoms": 0.371, "formation_energy_eV_per_atom": -3.12, "structure_is_from": "the Materials Project"}, {"formula": "SrHf(PO4)2", "space_group": "C2/c", "share_of_atoms": 0.343, "formation_energy_eV_per_atom": -3.083, "structure_is_by_analogy": true}, {"formula": "HfP2O7", "space_group": "P2_1/c", "share_of_atoms": 0.286, "formation_energy_eV_per_atom": -2.886, "structure_is_from": "the Materials Project"}], "energy_above_that_mixture_meV_per_atom": -19}, "structure": {"cell": {"a": 8.682, "c": 23.375}, "sites": [["Sr", "3a", 0, 0, 0], ["Hf", "6c", 0, 0, 0.1493], ["Hf", "6c", 0, 0, 0.355], ["P", "18f", 0.007, 0.2901, 0.748], ["O", "18f", 0.0045, 0.1833, 0.0886], ["O", "18f", 0.0059, 0.8095, 0.1966], ["O", "18f", 0.0584, 0.2193, 0.4024], ["O", "18f", 0.0669, 0.219, 0.6979]], "relaxed_in": "r²SCAN", "before_relaxation": {"source": "a guess, made by putting other elements into another crystal's structure, and relaxing or resizing it with learned potentials", "space_group": "R-3", "cell": {"a": 8.712, "c": 23.247}, "sites": [["Sr", "3a", 0, 0, 0], ["Hf", "6c", 0, 0, 0.1492], ["Hf", "6c", 0, 0, 0.3555], ["P", "18f", 0.0063, 0.2906, 0.7481], ["O", "18f", 0.0014, 0.1812, 0.0883], ["O", "18f", 0.0051, 0.8089, 0.1964], ["O", "18f", 0.0545, 0.2164, 0.4039], ["O", "18f", 0.0607, 0.2173, 0.6971]]}}, "notes_on_the_results": {"notes": ["Through its 12 O, Sr shares faces with 2 Hf, edges with 6 P, and corners with 6 Hf. Through its 6 O, Hf1 shares a face with 1 Sr, and corners with 6 P. Through its 6 O, Hf2 shares corners with 3 Sr and 6 P. Through its 4 O, P shares an edge with 1 Sr, and corners with 4 Hf.", "The relaxed crystal is itself among the listed phases, one built by analogy with a form of SrZr₄P₆O₂₄.", "No moments survive from a start with parallel spins.", "The band gap is indirect, from the zone-boundary point k = (0, 0.5, 1) to a point near k = (0, 0, 0.9). The least direct gap lies at the zone-boundary point k = (0, 0.5, 1). Here k is in the reciprocal axes of the conventional cell."]}, "run_times": {"relaxation_and_ground_state": ["The learned potential PET-MAD, first guess at the structure, which DFT may not use (35 atoms): 16 s on 4 vCPUs (AMD EPYC).", "r²SCAN single point, 2 runs (35 atoms): 12 s (25 k-points, spin-polarised) and 14 s (98 k-points) on 16 vCPUs (AMD EPYC).", "r²SCAN single point (35 atoms, 16 k-points): 16 s on 4 vCPUs (AMD EPYC).", "r²SCAN relaxation (35 atoms, 25 k-points, 5 steps): 14 s on 16 vCPUs (AMD EPYC).", "r²SCAN single point with band energies, 3 runs (35 atoms, 25 k-points): from 9 s (bands at 7 k-points) to 25 s (bands at 44 k-points) on 16 vCPUs, summing to 51 s.", "r²SCAN+SOC single point with band energies (35 atoms, 16 k-points, bands at 10 k-points): 22 s on 16 vCPUs (AMD EPYC).", "Together these used 32 vCPU-minutes."]}}